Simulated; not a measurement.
{"title": "On fluorinated α-Al₂O₃(0001), with 15.3 F per nm², one Al atom takes 3 hfac in exchange for the surface's halide", "sort": "ligand exchange", "process": "A model of a step in thermal atomic layer etching. Materials and reagents are varied systematically, so this pair needn't be a known or workable etch.", "surface": "fluorinated α-Al₂O₃(0001), with 15.3 F per nm². The reacting atom is one of the top Al atoms, chosen for its bonds to F. It starts with 3 O and 3 F as neighbours, of which no F is terminal.", "notation": "Each energy is that of its equation's right side less the left, so it's negative where energy is released. What isn't in square brackets is a gas. hfac is hexafluoroacetylacetonate.", "series": [{"series": "On fluorides and fluorinated surfaces, a metal atom takes 3 hfac in exchange for the surface's halide", "what_changes": "the surface", "here": "fluorinated α-Al₂O₃(0001), with 15.3 F per nm²"}, {"series": "On surfaces of Al₂O₃ that end in a halide, a metal atom takes 3 hfac in exchange for the surface's halide", "what_changes": "the face or the site", "here": "fluorinated α-Al₂O₃(0001), with 15.3 F per nm²"}, {"series": "On fluorinated α-Al₂O₃(0001), with 15.3 F per nm², one Al atom takes 3 of an anionic ligand in exchange for the surface's halide", "what_changes": "the ligand", "here": "hfac"}, {"series": "On fluorinated α-Al₂O₃(0001), with 15.3 F per nm², one Al atom takes one hfac after another", "what_changes": "their number", "here": 3}, {"series": "On fluorides and fluorinated surfaces, a metal atom takes as many hfac as its valence", "what_changes": "the surface", "here": "fluorinated α-Al₂O₃(0001), with 15.3 F per nm²"}], "method": {"slab": "The slab was cut from the bulk crystal, with 4 Al–O₃–Al layers, of which the lowest is held. Each outer Al and its three O were replaced by three F. Its back has the same ending, which is held too. For this record DFT relaxed all but the 28 held atoms of the slab's 126 (Al₄₂O₄₂F₄₂), in a periodic cell of 12.58 by 12.58 Å at 120° (1.37 nm²) that is 25 Å high.", "dft": "Plane-wave PAW DFT in our DFT code, with a cutoff of 570 eV (around which the plane waves fade out), the Γ point alone, Gaussian smearing of 0.02 eV and a dipole correction. Each gas is one molecule in a box, at the same cutoff. Structures were converged on r²SCAN+rVV10's own forces, to 0.03 eV/Å unless a doubt says otherwise, by our optimiser, in which a learned potential only chooses the next point. Each energy is then a single point with a search for lower electronic states, magnetic ones included. The values in HSE06-D3(BJ), rev-vdW-DF2, RPBE and ωB97M-V are such single points on r²SCAN+rVV10's structures, and not those methods' own minima or saddles. RPBE has no dispersion term, so can put a state that dispersion binds, as it does a large adsorbed molecule, far too high.", "search": "Each changed surface was searched with the potential PET-MAD-S 1.6, learned from r²SCAN without spin, with D3(BJ) added, in 432 to 480 relaxations from random starts, short hot dynamics, ligands placed anew and hops of anions. Only forms in which every ligand is whole and bonded to the reacting atom, and no other metal atom has moved by over 1.6 Å, were counted. Those counts include a deeper search, from new starts and with more moves of anions, for the surface with 2 hfac on its Al atom and 2 F fewer, the surface with 3 hfac on its Al atom and 3 F fewer and the surface without its Al atom and 3 F. The vacancy was also searched without the limit on moves, which gained 0.1 eV at most. Molecules' shapes and spins were searched with the learned potential OrbMol-v2. DFT relaxed the lowest one or few of each, and its own lowest is given. A lower form may exist."}, "known_errors": ["This sort missed our check against the temperatures at which chlorosilanes and TiCl₄ begin to etch fluoride powders, which tests only an order. Over 17 cases, the energy of an atom's whole removal from one flat face in r²SCAN+rVV10 put 28 of 38 like pairs (74%) in the measured order, where the mark was 75% and chance gives 50%. Those cases rest on seven slabs, and no other ligand or sort of surface was tested.", "A search with twice the effort and another seed led DFT to a form of one of the changed surfaces over 0.1 eV lower in 11 of 46 repeated cases (by up to 1.33 eV). Those repeats were made without any deeper search. On halides, slabs with 1.5 to 2.1 times the atoms changed 12 cases' energies by 0.076 eV on average (2.1% of their mean size), and by at most 0.22. VASP, on the same structures and where it found the same total moments, changed 26 cases' energies by 0.035 eV on average (1.3% of their mean size), and by at most 0.18. A finer k-mesh changed 24 cases' energies by 0.007 eV on average (0.2% of their mean size), and by at most 0.08.", "With two or more ligands on the atom, one search alone can miss a far lower form. ", "Molecules and crystals passed our check of the changes between like cases, against measured or tabulated enthalpies, which include the vibrations that these energies lack. r²SCAN+rVV10's mean errors, with their shares of the enthalpies' mean size, were 0.17 eV (5%) for 19 sublimations of halides, 0.10 eV (9%) for 13 gaseous dimers and adducts, 0.31 eV (33%) for 9 gas reactions that each exchange two to four F for Cl (half of it from InF₃ alone) and 0.33 eV (35%) for 4 reactions that form gaseous acetylacetonates. In the first two groups its values mostly lie above the enthalpies. On r²SCAN+rVV10's structures the four shares were 4, 8, 50 and 52% in HSE06-D3(BJ); 11, 10, 39 and 46% in rev-vdW-DF2; 43, 42, 41 and 53% in RPBE; 4, 5, 35 and 24% in ωB97M-V.", "Energies are electronic ones, extrapolated to no smearing, with no zero-point, thermal or entropy terms and no spin–orbit coupling. They hold for this slab and coverage, and the slab's size wasn't varied for this case.", "These are differences between minima. No barrier was calculated, nor any decomposition of the ligands, and each gas is the one written molecule, though some would condense or form larger ones."], "doubts": ["Its metal atoms are sixfold, under a closed layer of bridging F, so it's probably far less reactive than a rough fluorinated surface."], "values": [{"quantity": "energy to take up the last ligand from its acid", "definition": "[the surface with 2 hfac on its Al atom and 2 F fewer] + Hhfac → [the surface with 3 hfac on its Al atom and 3 F fewer] + HF", "eV": {"r²SCAN+rVV10": 0.17, "HSE06-D3(BJ)": 0.32, "rev-vdW-DF2": 0.25, "RPBE": 0.37, "ωB97M-V": 0.16}, "agreement": "The 4 methods with dispersion agree on the sign, and span 0.16 eV, or 94% of r²SCAN+rVV10's value. RPBE, without dispersion, has the same sign as r²SCAN+rVV10."}, {"quantity": "energy for the atom to leave with its ligands", "definition": "[the surface with 3 hfac on its Al atom and 3 F fewer] → [the surface without its Al atom and 3 F] + Al(hfac)₃", "eV": {"r²SCAN+rVV10": 1.23, "HSE06-D3(BJ)": 0.98, "rev-vdW-DF2": 0.82, "RPBE": -0.81, "ωB97M-V": 1.25}, "agreement": "The 4 methods with dispersion agree on the sign, and span 0.43 eV, or 35% of r²SCAN+rVV10's value. RPBE, without dispersion, has the opposite sign to r²SCAN+rVV10."}, {"quantity": "energy for the atom to leave as its plain halide", "definition": "[the starting surface] → [the surface without its Al atom and 3 F] + AlF₃", "eV": {"r²SCAN+rVV10": 4.86, "HSE06-D3(BJ)": 4.6, "rev-vdW-DF2": 4.01, "RPBE": 2.45, "ωB97M-V": 4.67}, "agreement": "The 4 methods with dispersion agree on the sign, and span 0.85 eV, or 17% of r²SCAN+rVV10's value. RPBE, without dispersion, has the same sign as r²SCAN+rVV10."}, {"quantity": "energy of the whole removal from this site", "definition": "[the starting surface] + 3 Hhfac → [the surface without its Al atom and 3 F] + Al(hfac)₃ + 3 HF", "eV": {"r²SCAN+rVV10": 3.31, "HSE06-D3(BJ)": 3.14, "rev-vdW-DF2": 2.79, "RPBE": 1.99, "ωB97M-V": 3.08}, "agreement": "The 4 methods with dispersion agree on the sign, and span 0.52 eV, or 16% of r²SCAN+rVV10's value. RPBE, without dispersion, has the same sign as r²SCAN+rVV10."}], "notes": ["With 2 hfac, the Al atom has moved 3.1 Å from its site, and is already partly removed.", "With 3 hfac, the Al atom has moved 5.8 Å from its site, and is already partly removed."], "states": {"about": "All of these are r²SCAN+rVV10's, unless a key names another method. An atom's number is its place in the cell, and a bonded neighbour is any atom within about 1.3 times the sum of the covalent radii. A slab's gap and edges are those of the whole thin slab at its k-points, surface states and underside included, so they aren't the material's own. Where a molecule has no bound empty level, its LUMO is a state of its box. The dipole is the whole cell's, and is positive where its positive end is on top. Numbers differ from state to state. Positions are those of the reacting atom, its ligands and their bonded neighbours, or of the atoms around a vacancy, with the vacuum along +z.", "each": [{"state": "the starting surface", "formula": "Al₄₂O₄₂F₄₂", "bonded_neighbours_Å": {"Al104": "F113 1.76, F116 1.76, F120 1.76, O79 1.92, O74 1.92, O73 1.92"}, "bonds_that_tie_it_to_the_surface_Å": {"Al104": [1.76, 1.76, 1.76, 1.92, 1.92, 1.92]}, "bader_charges_e": {"Al104": 2.62}, "gap_eV": {"r²SCAN+rVV10": 7.71, "HSE06-D3(BJ)": 8.7}, "band_edges_from_the_vacuum_eV": {"r²SCAN+rVV10": {"highest_filled": -9.32, "lowest_empty": -1.61}, "HSE06-D3(BJ)": {"highest_filled": -10.19, "lowest_empty": -1.5}}, "dipole_e_Å": -0.04, "positions_Å": "O73 1.11 0.96 10.24; O74 0.28 -1.44 10.24; O79 -1.39 0.48 10.24; Al104 0.00 0.00 11.48; F113 1.52 -0.31 12.31; F116 -1.03 -1.15 12.31; F120 -0.49 1.47 12.31"}, {"state": "the surface with 2 hfac on its Al atom and 2 F fewer", "formula": "Al₄₂C₁₀H₂O₄₆F₅₂", "other_starts_relaxed_by_dft_lie_higher_by_eV": [0.03, 0.08], "bonded_neighbours_Å": {"Al104": "F118 1.73, O139 1.84, O125 1.85, O137 1.85, O151 1.86"}, "bonds_that_tie_it_to_the_surface_Å": {"Al104": [1.73]}, "ligands'_bonds_to_metal_atoms_Å": ["hfac: O125–Al104 1.85, O137–Al104 1.85", "hfac: O139–Al104 1.84, O151–Al104 1.86"], "rise_from_its_starting_place_Å": 2.77, "bader_charges_e": {"Al104": 2.62, "O125": -1.31, "O137": -1.3, "O139": -1.31, "O151": -1.31, "sum over the ligands": -1.7}, "gap_eV": {"r²SCAN+rVV10": 3.22, "HSE06-D3(BJ)": 4.15}, "dipole_e_Å": 0.84}, {"state": "the surface with 3 hfac on its Al atom and 3 F fewer", "formula": "Al₄₂C₁₅H₃O₄₈F₅₇", "other_starts_relaxed_by_dft_lie_higher_by_eV": [0.02, 0.02, 0.18], "bonded_neighbours_Å": {"Al104": "O138 1.87, O124 1.87, O150 1.87, O136 1.88, O164 1.88, O152 1.89"}, "bonds_that_tie_it_to_the_surface_Å": {"Al104": "none"}, "ligands'_bonds_to_metal_atoms_Å": ["hfac: O124–Al104 1.87, O136–Al104 1.88", "hfac: O138–Al104 1.87, O150–Al104 1.87", "hfac: O152–Al104 1.89, O164–Al104 1.88"], "rise_from_its_starting_place_Å": 5.29, "bader_charges_e": {"Al104": 2.62, "O124": -1.29, "O136": -1.29, "O138": -1.3, "O150": -1.29, "O152": -1.28, "O164": -1.28, "sum over the ligands": -2.63}, "gap_eV": {"r²SCAN+rVV10": 3.06, "HSE06-D3(BJ)": 3.91}, "band_edges_from_the_vacuum_eV": {"r²SCAN+rVV10": {"highest_filled": -7.49, "lowest_empty": -4.42}, "HSE06-D3(BJ)": {"highest_filled": -7.99, "lowest_empty": -4.07}}, "dipole_e_Å": 0.52, "positions_Å": "Al95 2.66 0.56 11.01; Al104 1.82 1.61 16.77; O124 2.49 2.05 18.46; C125 1.88 2.55 19.44; C126 2.78 2.82 20.65; F127 3.77 3.65 20.30; F128 3.31 1.68 21.08; F129 2.11 3.38 21.67; C130 0.52 2.86 19.50; C131 -0.29 2.60 18.40; C132 -1.79 2.89 18.46; F133 -2.12 3.78 17.52; F134 -2.16 3.39 19.65; F135 -2.48 1.77 18.24; O136 0.08 2.12 17.29; H137 0.10 3.28 20.40; O138 3.52 1.08 16.21; C139 4.42 1.79 15.69; C140 5.73 1.03 15.45; F141 6.26 0.68 16.63; F142 5.50 -0.09 14.75; F143 6.63 1.77 14.79; C144 4.35 3.14 15.38; C145 3.18 3.85 15.69; C146 3.15 5.37 15.51; F147 4.15 5.82 14.74; F148 1.99 5.76 14.97; F149 3.26 5.95 16.72; O150 2.12 3.37 16.18; H151 5.19 3.65 14.94; O152 1.45 -0.13 17.40; C153 0.75 -1.03 16.85; C154 0.48 -2.24 17.75; F155 -0.23 -1.86 18.82; F156 1.63 -2.77 18.17; F157 -0.20 -3.20 17.11; C158 0.22 -0.99 15.56; C159 0.50 0.11 14.77; C160 0.13 0.05 13.28; F161 1.23 -0.42 12.61; F162 -0.88 -0.78 13.01; F163 -0.16 1.26 12.80; O164 1.12 1.16 15.08; H165 -0.34 -1.82 15.17"}, {"state": "Hhfac", "formula": "C₅H₂O₂F₆", "bonded_neighbours_Å": {"H1": "O14 1.01"}, "bader_charges_e": {"H1": 0.65, "O14": -1.16}}, {"state": "HF", "formula": "HF", "bonded_neighbours_Å": {"H1": "F2 0.92"}, "bader_charges_e": {"H1": 0.72, "F2": -0.72}}, {"state": "the surface without its Al atom and 3 F", "formula": "Al₄₁O₄₂F₃₉", "bonded_neighbours_Å": {"O74": "Al96 1.75, Al70 1.79, Al62 1.88", "O79": "Al92 1.75, Al69 1.79, Al62 1.88", "O73": "Al95 1.75, Al67 1.79, Al62 1.88", "Al96": "O74 1.75, O78 1.82, O83 1.86, F112 1.85, F118 1.86", "Al92": "O79 1.75, O76 1.82, O82 1.86, F106 1.85, F116 1.86", "Al95": "O73 1.75, O81 1.82, O88 1.86, F115 1.85, F111 1.86", "F116": "Al103 1.78, Al92 1.86", "F111": "Al99 1.78, Al95 1.86"}, "gap_eV": {"r²SCAN+rVV10": 6.72, "HSE06-D3(BJ)": 7.78}, "dipole_e_Å": 0.28, "positions_Å": "O73 7.45 11.89 10.23; O74 6.58 9.39 10.23; O79 4.84 11.39 10.23; Al92 4.46 12.93 10.98; Al95 8.96 11.46 10.98; Al96 5.44 8.29 10.98; F111 8.82 12.80 12.26; F116 3.37 12.13 12.26"}, {"state": "Al(hfac)₃", "formula": "AlC₁₅H₃O₆F₁₈", "bonded_neighbours_Å": {"Al1": "O16 1.88, O28 1.88, O14 1.88, O42 1.88, O2 1.88, O30 1.88"}, "bader_charges_e": {"Al1": 2.62, "O2": -1.29, "O14": -1.29, "O16": -1.29, "O28": -1.29, "O30": -1.29, "O42": -1.29}, "homo_lumo_gap_eV": {"r²SCAN+rVV10": 3.22, "HSE06-D3(BJ)": 4.06}, "positions_Å": "Al1 10.57 10.66 10.75; O2 9.05 9.56 10.57; C3 8.79 8.75 9.65; C4 7.54 7.91 9.91; F5 7.70 7.19 11.03; F6 6.48 8.70 10.07; F7 7.28 7.05 8.91; C8 9.52 8.56 8.48; C9 10.66 9.33 8.25; C10 11.44 9.17 6.94; F11 11.50 10.34 6.30; F12 12.69 8.77 7.20; F13 10.88 8.27 6.12; O14 11.14 10.20 9.03; H15 9.20 7.84 7.75; O16 9.60 12.11 10.07; C17 9.97 13.31 9.95; C18 8.89 14.23 9.38; F19 8.50 13.79 8.17; F20 7.82 14.23 10.18; F21 9.31 15.49 9.25; C22 11.22 13.82 10.28; C23 12.20 12.97 10.76; C24 13.59 13.53 11.11; F25 13.89 13.26 12.38; F26 14.52 12.95 10.33; F27 13.67 14.85 10.93; O28 12.09 11.73 10.96; H29 11.43 14.87 10.14; O30 11.52 9.18 11.43; C31 11.49 8.72 12.61; C32 12.27 7.41 12.77; F33 12.21 6.93 14.01; F34 13.56 7.60 12.45; F35 11.77 6.48 11.94; C36 10.84 9.28 13.70; C37 10.14 10.47 13.55; C38 9.48 11.13 14.76; F39 9.65 10.42 15.88; F40 8.16 11.26 14.55; F41 9.99 12.35 14.96; O42 10.00 11.13 12.48; H43 10.89 8.80 14.67"}, {"state": "AlF₃", "formula": "AlF₃", "bonded_neighbours_Å": {"Al1": "F4 1.63, F3 1.63, F2 1.63"}, "bader_charges_e": {"Al1": 2.6, "F4": -0.87}}]}, "run_times": ["r²SCAN+rVV10 relaxation in our DFT code, with the learned potential PET-MAD choosing the steps, 10 runs (122 to 165 atoms): 31 to 236 s each on 16 vCPUs (AMD EPYC, Intel Xeon).", "r²SCAN+rVV10 single point in our DFT code, with a search for lower electronic states, 10 runs (122 to 165 atoms): 44 to 105 s each on 16 vCPUs (AMD EPYC, Intel Xeon).", "search for low forms with the learned potential PET-MAD and D3(BJ), 9 runs (122 to 165 atoms): 1,740 to 4,846 s each on 16 vCPUs (AMD EPYC, Intel Xeon).", "search for low forms with the learned potential PET-MAD and D3(BJ) (126 atoms): 1,660 s on 32 vCPUs (Intel Xeon).", "rev-vdW-DF2 single point in our DFT code, with a search for lower electronic states, 5 runs (122 to 165 atoms): 33 to 85 s each on 16 vCPUs (AMD EPYC, Intel Xeon).", "RPBE single point in our DFT code, with a search for lower electronic states, 5 runs (122 to 165 atoms): 27 to 45 s each on 16 vCPUs (AMD EPYC).", "HSE06-D3(BJ) single point in our DFT code, with a search for lower electronic states, 4 runs (122 to 152 atoms): 11 to 19 s each on one H200.", "ωB97M-V single point in our DFT code, with a search for lower electronic states, 4 runs (122 to 152 atoms): 24 to 26 s each on one H200.", "HSE06-D3(BJ) single point in our DFT code, with a search for lower electronic states (165 atoms): 919 s on 16 vCPUs (Intel Xeon).", "ωB97M-V single point in our DFT code, with a search for lower electronic states (165 atoms): 1,096 s on 16 vCPUs (Intel Xeon).", "search for a molecule's low forms with the learned potential OrbMol-v2, 4 runs (2 to 43 atoms): 16 to 205 s each on 8 vCPUs (AMD EPYC, Intel Xeon).", "r²SCAN+rVV10 relaxation of a molecule in our DFT code, with the learned potential OrbMol-v2 choosing the steps, 4 runs (2 to 43 atoms): 12 to 61 s each on 16 vCPUs (AMD EPYC).", "r²SCAN+rVV10 single point of a molecule in our DFT code, with a search for lower electronic states, 2 runs (15 to 43 atoms): 29 to 72 s each on 16 vCPUs (AMD EPYC).", "rev-vdW-DF2 single point of a molecule in our DFT code, with a search for lower electronic states, 2 runs (15 to 43 atoms): 20 to 44 s each on 16 vCPUs (AMD EPYC).", "RPBE single point of a molecule in our DFT code, with a search for lower electronic states, 2 runs (15 to 43 atoms): 13 to 28 s each on 16 vCPUs (AMD EPYC).", "HSE06-D3(BJ) single point of a molecule in our DFT code, with a search for lower electronic states, 2 runs (15 to 43 atoms): 19 to 20 s each on one H200.", "ωB97M-V single point of a molecule in our DFT code, with a search for lower electronic states, 2 runs (15 to 43 atoms): 22 to 32 s each on one H200.", "r²SCAN+rVV10 single point of a molecule in our DFT code, with a search for lower electronic states, 2 runs (2 to 4 atoms): 29 to 32 s each on 8 vCPUs (AMD EPYC).", "rev-vdW-DF2 single point of a molecule in our DFT code, with a search for lower electronic states, 2 runs (2 to 4 atoms): 18 s each on 8 vCPUs (AMD EPYC).", "RPBE single point of a molecule in our DFT code, with a search for lower electronic states, 2 runs (2 to 4 atoms): 9 to 10 s each on 8 vCPUs (AMD EPYC).", "HSE06-D3(BJ) single point of a molecule in our DFT code, with a search for lower electronic states, 2 runs (2 to 4 atoms): 19 to 20 s each on 8 vCPUs (AMD EPYC).", "ωB97M-V single point of a molecule in our DFT code, with a search for lower electronic states, 2 runs (2 to 4 atoms): 63 to 66 s each on 8 vCPUs (AMD EPYC)."]}